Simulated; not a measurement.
{"formula": "MgS", "space_group": "Fm-3m", "property": "an insulator's onset of absorption, refractive index and limiting solar efficiency", "method": {"name": "an absorption spectrum, starting from the crystal as relaxed in r²SCAN", "program": "dft", "settings": {"gap": "G0W0", "wavelength": 589, "thickness": 500}, "run_in": "r²SCAN", "by_quantity": ["optical gap: r²SCAN with independent particles and G₀W₀'s gap, where absorption reaches 1 per μm; by direct transitions alone, 0.91 eV above the indirect gap", "band gap: G₀W₀ from r²SCAN", "birefringence: r²SCAN with independent particles and G₀W₀'s gap, at 589 nm; in size", "birefringence: r²SCAN with independent particles and G₀W₀'s gap, at long wavelengths; in size", "electronic permittivity: r²SCAN with independent particles and G₀W₀'s gap", "refractive index: r²SCAN with independent particles and G₀W₀'s gap, at 589 nm", "refractive index: r²SCAN with independent particles and G₀W₀'s gap, at long wavelengths"], "in_general": "Direct transitions are summed as independent particles, usually on r²SCAN's bands, and all are moved by one shift, to the chosen method's least direct gap. Excitons, local fields, phonons and spin–orbit coupling are left out. Abbe numbers are typically a quarter too high, and absorption near the edge is often only half the measured. The DFT code gives the shifted dielectric function and the gap's transitions, from few k-points, since it interpolates by k·p theory. Our own scripts work out the absorption, indices, Kane energy and a film's limiting efficiency under NREL's ASTM G173 spectrum.", "caveats": ["A shift to G₀W₀'s gap, with no excitons to draw the absorption back down, tends to make the index and its dispersion too low, most where the gap is wide."]}, "notes": ["A shift to G₀W₀'s gap, with no excitons to draw the absorption back down, tends to make the index and its dispersion too low, most where the gap is wide. Our tests of the index and the Abbe number were with HSE06's gap."], "values": {"photon_energy_at_which_absorption_reaches_1_per_μm_in_eV": "5.67 (by direct transitions alone, 0.91 eV above the indirect gap)", "height_of_the_onset_of_absorption_above_the_band_gap_in_eV": 0.91, "Kane_energy_of_the_transition_across_the_least_direct_gap_in_eV": 15.58, "spread_of_the_onset_of_absorption_between_polarisations_in_eV": 0, "absorption_coefficient_at_589_nm_in_per_μm": 0, "limiting_solar_efficiency_of_a_film_500_nm_thick_in_%": 0, "refractive_index_at_589_nm": 2.21, "refractive_index_at_589_nm_if_that_lies_below_the_direct_gap": 2.21, "long-wave_refractive_index_by_independent_particles": 2.16, "electronic_permittivity_by_independent_particles": 4.66, "birefringence_at_589_nm": 0, "birefringence_at_589_nm_if_that_lies_below_the_direct_gap": 0, "long-wave_birefringence_by_independent_particles": 0, "Abbe_number": 30.7, "band_gap_by_G₀W₀_to_which_the_spectrum_is_moved_in_eV": 4.76}, "structure": {"cell": {"a": 5.204}, "sites": [["Mg", "4a", 0, 0, 0], ["S", "4b", 0.5, 0.5, 0.5]], "relaxed_in": "r²SCAN", "starting_structure": "a measured one from the Crystallography Open Database"}, "notes_on_the_results": {"notes": ["Optical spectrum by independent particles, in the DFT code with r²SCAN, without excitons, local fields, phonons or spin–orbit coupling. Every transition is moved up by 1.01 eV, which makes the least direct gap the same as in G₀W₀ from r²SCAN, 5.65 eV. The band gap in G₀W₀ from r²SCAN is 4.76 eV, and without phonons nothing is absorbed between the two.", "The transition across r²SCAN's least direct gap, at Γ, is allowed: its Kane energy 2|p|²/m is 15.58 eV, as a mean over polarisations. That is summed over the 3 transitions within about 0.03 eV of the lowest.", "Averaged over polarisations, absorption reaches 1 per μm (10⁴ cm⁻¹) at 5.67 eV, which is 0.91 eV above the band gap of 4.76 eV, and 10 per μm at 6.23 eV. At 589 nm (2.10 eV) there is none.", "Up to 13 eV, the mean ε₂ has peaks of 18 at 7.8 eV and 10 at 9.2 eV.", "With the ions held, the mean permittivity is 4.66 in the static limit, for a long-wave index of 2.16. At 589 nm the refractive index is 2.21. The index rises by 0.0396 from 656 to 486 nm, for an Abbe number of 30.7.", "So wide a gap takes little sunlight: a film 500 nm thick would have a limiting efficiency of 0.0%."]}, "run_times": {"this_calculation": ["G₀W₀@r²SCAN quasiparticle energies with their ground state, 7 runs (2 atoms): from 3 s (4×4×4 k-mesh, 88 bands, 100 eV screening cutoff) to 62 s (16 k-points, 1,184 bands, 600 eV screening cutoff) on 4 vCPUs, summing to 2.4 min.", "r²SCAN single point with band energies, 2 runs (2 atoms, 6×6×6 k-mesh): 1 s (bands at 9 k-points) and 1 s (bands at 16 k-points) on 4 vCPUs (AMD EPYC).", "r²SCAN single point with independent-particle optics, 2 runs (2 atoms, 432 k-points): 2 s (8 empty bands) and 2 s (1 k-point for the optics, 6 empty bands) on 4 vCPUs.", "Together these used 9.9 vCPU-minutes."]}}